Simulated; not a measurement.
{"formula": "As2Se3", "space_group": "C2/m", "property": "a dopant's or impurity's charge states, levels and formation energy", "of": {"defect": "C on Se's site", "site": ["Se", "4i", 0.2728, 0, 0.3345]}, "series": ["Guests on Se's site in As2Se3 (C2/m)", "C on Se's site in different crystals"], "results": {"r²SCAN+rVV10": {"method": {"name": "r²SCAN+rVV10 supercell at one k-point, searched from several starting structures in PBEsol, corrected for its size, and set against HSE06's band edges, with the energies of the states that are stable or nearly so from a larger supercell of 100 atoms at four k-points", "program": "VASP 6.6.1 for the supercells and the alignment of the band edges, and our DFT code for the host's permittivities, gap in HSE06 and competing phases, with our own scripts for the search, the relaxations and the size correction", "known_error": "As it's run here, against 16 measured levels of s and p elements on a site (12 in Si or Ge), this method was 0.09 eV off on average, or 7% of the gap (34% at worst), where guessing mid-gap is 31% off. That passed our mark. It gave no value for 2 more. For impurities of all sorts it missed our pass mark in Ge, since it lacked over a fifth of the levels and it often mistook the change from one guest to another: 29 levels were 24% of the gap off on average, and mostly too high. The tests of the method as it's run here weren't blind: the calculation, and our rules for which values count, were refined after results on those cases had been seen, though nothing was fitted to them. Formation energies were checked only for 8 interstitial 3d metals in Si, and were 0.43 eV (16%) from measured ones on average, and mostly too low.", "formation_energies": "They are VASP's, all raised by 0.01 eV, which is our DFT code's difference from it on single points at a charge of −2, each with its own elements. That is because VASP's PAW files here are lighter."}, "values": {"host_band_gap_in_HSE06_eV": 1.06, "stable_charges": [0, -2, -4], "further_charges_may_be_stable": true, "transition_levels": [{"charges": "0/-2", "above_valence_band_eV": 0.27, "below_conduction_band_eV": 0.79}, {"charges": "-2/-4", "above_valence_band_eV": 0.61, "below_conduction_band_eV": 0.45}], "formation_energy_with_fermi_level_at_valence_band_top_eV": {"0": 3.68, "-2": 4.23, "-3": 4.89, "-4": 5.44}, "formation_energy_with_fermi_level_in_mid_gap_eV": 3.17, "growth_for_these_energies": {"favours_the_defect": "most", "chemical_potentials_from_elements_at_0_K_eV": {"C": 0.0, "Se": -0.2}, "in_equilibrium_with": ["elemental As", "elemental C"]}, "capture_of_a_carrier": {"check_of_the_relaxation_energy": {"method": "r²SCAN+rVV10 in VASP, on its own structures, corrected for each cell's size", "in_the_first_supercell_at_one_k_point_eV": 0.12, "in_100_atoms_with_four_k_points_eV": 0.14}, "charge_before": -4, "captures": "hole", "zero_phonon_line_eV": 0.55, "relaxation_energy_eV": 0.12, "mean_phonon_energy_meV": 24, "huang_rhys_factor": 5.0, "classical_barrier_to_nonradiative_capture_eV": 0.39, "emission_width_at_300_K_eV": 0.19}}, "bader_charges": {"method": "Bader's partition of r²SCAN+rVV10's density in our DFT code, on VASP's structures and spins, in units of e. They are usually much smaller than formal charges.", "by_the_cell's_charge": {"0": {"guest": -0.97, "atom_that_it_replaces": -0.42, "nearest_neighbours": [{"element": "As", "count": 3, "mean_charge": 0.68, "in_the_perfect_crystal": 0.54}, {"element": "Se", "count": 1, "mean_charge": -0.1, "in_the_perfect_crystal": -0.42}]}, "−2": {"guest": -1.18, "atom_that_it_replaces": -0.42, "nearest_neighbours": [{"element": "As", "count": 3, "mean_charge": 0.72, "in_the_perfect_crystal": 0.58}]}, "−4": {"guest": -1.2, "atom_that_it_replaces": -0.42, "nearest_neighbours": [{"element": "As", "count": 4, "mean_charge": 0.63, "in_the_perfect_crystal": 0.6}]}}}, "second_code": {"method": "Our DFT code repeated the stable states in r²SCAN+rVV10 as single points on VASP's structures and spins, with its own PAW files and its own energies of the elements. It then searched each for a lower electronic state, with the spin free and the atoms held. The structures, the band edges, any change in a larger supercell and any hydrogen-like estimate are taken from the first calculation, so those aren't checked.", "levels_above_valence_band": {"(0/−2)": {"VASP_eV": 0.27, "dft_eV": 0.28, "difference_as_percent_of_the_gap": 1.1}, "(−2/−4)": {"VASP_eV": 0.61, "dft_eV": 0.61, "difference_as_percent_of_the_gap": 0.5}}, "formation_energy_from_the_elements_in_mid_gap": {"VASP_eV": 3.36, "dft_eV": 3.37, "difference_as_percent": 0.1}, "search_by_charge": {"0": "It found no state more than 0.05 eV lower.", "−2": "It found no state more than 0.05 eV lower.", "−4": "It found no state more than 0.05 eV lower."}}}, "HSE06": {"method": {"name": "HSE06 supercell at one k-point, with the atoms relaxed from where r²SCAN+rVV10 left them after a search in PBEsol, and corrected for its size, with r²SCAN+rVV10's changes of energy in a larger supercell of 100 atoms at four k-points", "program": "Our DFT code, after the semilocal runs in VASP 6.6.1, with our own scripts for the search, the relaxations and the size correction", "known_error": "As it's run here, against 18 measured levels of s and p elements on a site (13 in Si or Ge), this method was 0.08 eV off on average, or 9% of the gap (36% at worst), and mostly too high, where guessing mid-gap is 32% off. That passed our mark. For impurities of all sorts it missed our pass mark in Ge, since it lacked over a fifth of the levels and it often mistook the change from one guest to another: 30 levels were 24% of the gap off on average, and mostly too high. The tests of the method as it's run here weren't blind: the calculation, and our rules for which values count, were refined after results on those cases had been seen, though nothing was fitted to them."}, "values": {"stable_charges": null, "transition_levels": null}}, "DD-RSH-CAM": {"method": {"name": "DD-RSH-CAM supercell at one k-point, with the atoms relaxed from where r²SCAN+rVV10 left them after a search in PBEsol, and corrected for its size, with r²SCAN+rVV10's changes of energy in a larger supercell of 100 atoms at four k-points", "program": "Our DFT code, after the semilocal runs in VASP 6.6.1, with our own scripts for the search, the relaxations and the size correction", "known_error": "As it's run here, against 16 measured levels of s and p elements on a site (13 in Si or Ge), this method was 0.10 eV off on average, or 10% of the gap (42% at worst), and mostly too high, where guessing mid-gap is 31% off. That passed our mark. It gave no value for 2 more. For impurities of all sorts it missed our pass mark in Ge, since it lacked over a fifth of the levels and it often mistook the change from one guest to another: 30 levels were 23% of the gap off on average, and mostly too high. The tests of the method as it's run here weren't blind: the calculation, and our rules for which values count, were refined after results on those cases had been seen, though nothing was fitted to them."}, "values": {"stable_charges": null, "transition_levels": null}}}, "formation_energy_from_the_elements_in_mid_gap": {"about": "The guest comes from its element at 0 K, and any atom that it replaces returns to its own, so no compound limits their chemical potentials. The Fermi level is in the middle of HSE06's gap, and each method has its own lowest charge there. The elements have r²SCAN's structures and magnetic orders in each method, but for weak moments and moves worth under 0.05 eV, and any change that r²SCAN found in a larger supercell is added in each. Unless it's noted otherwise, the r²SCAN and rev-vdW-DF2 values are VASP's, shifted by our DFT code's difference from it on single points in r²SCAN. The HSE06 value comes from the same code and supercells as its levels, with no dispersion forces. The rev-vdW-DF2 value comes from single points in VASP on r²SCAN's structures and spins, at each charge within 0.5 eV of the lowest in r²SCAN. HSE06's and rev-vdW-DF2's formation energies haven't been checked against measurements.", "r²SCAN+rVV10": {"program": "VASP, shifted towards our DFT code", "charge": -2, "energy_eV": 3.37}, "HSE06": {"no_value": "It isn't settled in this method."}, "rev-vdW-DF2": {"program": "VASP, shifted towards our DFT code", "charge": -2, "energy_eV": 3.77}, "agreement": {"on_the_sign": "they agree", "spread_eV": 0.4, "spread_as_percent_of_the_mean_size": 11}}, "explaining_quantities": {"about": "These are for the first supercell, and the charges that came out stable, except those whose energy is only an estimate. Each functional relaxes from the last one's structure, and stops once it's predicted to gain under 8 meV more (16 in r²SCAN, after its first step), so distances may be a few hundredths of an Å off its own minimum, or still the last one's. One k-point can split bonds that should be equal, by as much as 6% for a soft centre in a narrow gap, and so a splitting of that size doesn't show a real distortion. A guest's move off its site may be false too. Orbitals are Kohn–Sham ones at the supercell's one k-point, which misses the band edges, and count from that functional's own valence-band top with no correction for the cell's charge, so they aren't transition levels. The nearest atoms needn't all be bonded.", "host_band_edges_on_r²SCAN+rVV10's_structure_with_the_mean_potentials_aligned": {"r²SCAN+rVV10": {"valence_band_top_eV": 0.0, "conduction_band_bottom_eV": 0.74}, "HSE06": {"valence_band_top_eV": -0.15, "conduction_band_bottom_eV": 0.91}}, "host_static_permittivity_in_r²SCAN_principal_values": [13.2, 77.5, 100.7], "r²SCAN+rVV10": {"moments_and_shares": "within VASP's atomic spheres", "nearest_atoms_of_the_replaced_atom_Å": {"As": [2.4, 2.76, 2.76]}, "by_charge": {"0": {"nearest_atoms_Å": {"As": [2.0, 2.03, 2.04], "Se": [2.06]}, "guest_off_its_site_Å": 1.49, "largest_move_of_a_host_atom_Å": 1.11, "the_cell's_moment_μB": 0, "highest_filled_orbital": {"eV": -0.2, "percent_on_the_guest": 0}, "lowest_empty_orbital": {"eV": 0.98, "percent_on_the_guest": 0}}, "-2": {"nearest_atoms_Å": {"As": [1.84, 1.95, 2.03]}, "guest_off_its_site_Å": 0.66, "largest_move_of_a_host_atom_Å": 1.96, "the_cell's_moment_μB": 0, "highest_filled_orbital": {"eV": -0.14, "percent_on_the_guest": 2}, "lowest_empty_orbital": {"eV": 0.97, "percent_on_the_guest": 11}}, "-4": {"nearest_atoms_Å": {"As": [1.99, 2.0, 2.08, 2.09]}, "guest_off_its_site_Å": 0.75, "largest_move_of_a_host_atom_Å": 1.9, "the_cell's_moment_μB": 0, "highest_filled_orbital": {"eV": 0.09, "percent_on_the_guest": 7}, "lowest_empty_orbital": {"eV": 1.12, "percent_on_the_guest": 0}}}}}, "structure": {"host": {"relaxed_in": "r²SCAN+rVV10", "relaxed_by": "our DFT code", "cell": {"a": 13.681, "b": 3.733, "c": 9.505, "beta": 94.74}, "sites": [["As", "4i", 0.1153, 0, 0.4327], ["As", "4i", 0.2954, 0, 0.8623], ["Se", "4i", 0.131, 0, 0.966], ["Se", "4i", 0.2728, 0, 0.3345], ["Se", "4i", 0.4666, 0, 0.7111]], "starting_structure": "a measured one from the Crystallography Open Database"}, "defect_in_r²SCAN+rVV10": {"supercell_vectors_Å": [[-0.808, 0.0, 9.471], [6.841, -9.333, 0.016], [6.841, 9.333, 0.016]], "the_16_nearest_atoms_from_the_guest_by_charge_Å": {"0": [["As", 1.31, 1.51, -0.09], ["As", 1.16, -1.62, 0.39], ["As", -1.99, -0.38, -0.24], ["Se", -0.41, 1.26, 1.57], ["Se", -0.57, -2.45, 1.83], ["Se", 2.67, -0.59, 1.98], ["Se", -2.72, 1.34, -1.82], ["As", 0.71, -0.6, 3.5], ["Se", 0.38, 3.37, -1.3], ["As", -0.3, 1.29, -3.5], ["Se", -2.54, -2.25, -1.78], ["As", -1.94, 3.27, -0.47], ["As", -0.18, -2.3, -3.32], ["Se", 3.92, -0.53, -1.72], ["Se", 0.47, -4.34, -1.31], ["As", -1.73, -4.22, -0.41]], "-2": [["As", 1.31, 0.97, 0.85], ["As", -1.68, 0.01, 0.98], ["As", -0.13, -1.38, -1.48], ["As", -0.27, 2.02, -1.94], ["Se", -0.18, 1.77, 2.65], ["Se", -2.65, 1.96, -0.17], ["Se", -2.71, -1.87, -0.49], ["Se", -1.06, 0.16, -3.31], ["Se", 0.55, -3.54, 0.25], ["As", 2.13, -1.77, 2.51], ["Se", 2.24, -1.57, -2.57], ["Se", -0.14, -1.78, 3.34], ["Se", 0.69, 3.85, 0.1], ["As", -1.36, 3.52, 1.3], ["Se", 2.29, 2.04, -2.72], ["As", -1.73, -3.6, 0.96]], "-4": [["As", -1.64, -0.12, 1.11], ["As", 1.4, 0.63, 1.28], ["As", -0.1, -1.66, -1.25], ["As", -0.29, 1.54, -1.39], ["Se", -1.05, -0.12, -3.07], ["Se", -0.28, 1.55, 2.88], ["Se", -2.75, 1.81, 0.09], ["Se", -2.68, -2.08, -0.32], ["Se", 2.13, 1.76, -2.24], ["As", 2.01, -1.47, 2.56], ["Se", 0.63, 3.65, 0.32], ["Se", 2.26, -1.8, -2.35], ["Se", 0.56, -3.71, 0.52], ["As", -1.39, 3.36, 1.53], ["Se", -0.15, -1.89, 3.57], ["Se", 4.25, -0.07, -0.14]]}}}, "notes": {"on all the methods": ["Charges from 0 to −4 were calculated, in a supercell of 50 atoms whose images lie 9.5 Å apart. There, at one mean-value k-point, away from Γ, VASP relaxed 164 defect structures with PBEsol, and then, with r²SCAN+rVV10, the best at each charge that the defect held. A relaxation stops, often at its first step in the second functional, once it is predicted to gain under 4 meV more in the first or 8 meV in the second (16 after its first step), and that gain is counted. One that runs out of steps may have up to 50 meV left. The size correction (after Kumagai and Oba) uses a static permittivity of 13 to 101 by axis. Of the structures in PBEsol, 48 began from random distortions on the reported site, at charges of 0, −2, −3 and −4, and 16 of these came to no usable end. Where PBEsol left other forms near the best there, the lowest few were relaxed in r²SCAN+rVV10 too. Last, nine in PBEsol began from the best structure of a nearby charge. That stage found no clearly lower state that is counted. Since the first supercell's size can decide between close structures, four more of them, at charges of 0 and −2, were relaxed in r²SCAN+rVV10 in a larger one too. For the charge 0 such a structure lies 0.13 eV (13% of HSE06's gap) below the earlier choice there, and 0.20 eV above it in the first supercell. It takes that one's place in both cells. A structure that was replaced didn't go on to the hybrids, in which it could be the lower. Each of three sites of Se had its own search through the charges. The numbers here are for the site Se2, on which the defect costs least in r²SCAN+rVV10, to within 0.05 eV, at a charge of 0.", "An element's sites are numbered in the order in which the structure lists them.", "Every value leaves out spin–orbit coupling, which in r²SCAN+rVV10 hardly changes the host's gap.", "The host was relaxed with its symmetry kept. On a coarser k-mesh that both codes took, VASP's gap with the supercell's PAW files differs from our DFT code's in HSE06 by −0.013 eV (−1.2%), and in DD-RSH-CAM by +0.009 eV (+0.9%).", "DD-RSH-CAM's share of exact exchange comes from the electronic permittivity in r²SCAN, and wasn't made self-consistent. Fitted to the screening in the random-phase approximation on r²SCAN's bands, its inverse range is 1.22 Å⁻¹.", "The search can still miss a lower structure. In 91 settled defects of a random sample, twelve further random starting structures at each charge that they held lowered the least energy at some Fermi level by over 0.1 eV in 11, in r²SCAN's first supercell. The median of those falls was 0.4 eV (17% of the gap), and the largest 1.9 eV. Counting unstable charges too, 27 of 424 states fell by over 0.1 eV. This record's values include no such further random structures.", "To scale any error here, 0.1 eV is 9.4% of this crystal's gap in HSE06. The tests and other runs of ours that the methods' notes cite mostly used earlier builds of the programs."], "on r²SCAN+rVV10": ["Aligned by the mean electrostatic potential, HSE06's valence-band top lies 0.15 eV below r²SCAN+rVV10's, and its conduction-band bottom 0.17 eV above r²SCAN+rVV10's, whose gap is 0.74 eV with the supercell's settings. Unless it is said below, a deep level stays put while those edges move, so its depth changes by that edge's shift.", "With r²SCAN+rVV10, VASP also relaxed the states that are stable or nearly so in a larger supercell, of 100 atoms whose images lie 13.7 Å apart, and corrected them likewise. That changed their energies by +0.23 eV at 0, +0.11 eV at −1, +0.30 eV at −2, +0.32 eV at −3 and +0.39 eV at −4. In that cell they and the perfect crystal were last relaxed with four k-points in place of one, which by itself changed their energies by up to 0.03 eV, except that a state with a trapped or a widely spread carrier kept one, and takes that change from a state without it. The results include those changes, while the structures and the relaxation that follows a capture are the first cell's. Any other charge takes the change of the nearest one that was repeated, or of that one's earlier structure where the larger cell chose another. Counting from the valence-band top, and with the structures that the larger cell chose, the first cell alone gave (0/−2) at 0.24 eV; (−2/−4) at 0.56 eV. A still larger cell might move the formation energy by up to as much again, either way.", "The level (0/−2) takes more than one electron at once (negative U), and there the charge −1 lies 0.26 eV higher by a hydrogen-like estimate. The level (−2/−4) takes more than one electron at once, but there the charge −3 lies 0.06 eV higher, so near that a negative U isn't shown.", "At a charge of −2, it has 4 As at 1.84 to 2.81 Å, where Se had 3 As at 2.42 to 2.75 Å, and lies 0.7 Å off the site, and one As atom has moved 2.0 Å towards the defect's site. At a charge of 0, it has 3 As at 2.00 to 2.04 Å and 1 Se at 2.06 Å, where Se had 3 As at 2.42 to 2.75 Å (of which 2 As are now 3.74 to 4.04 Å away), and lies 1.5 Å off the site, and 2 As atoms have moved 1.1 Å towards the defect's site. At a charge of −4, it has 4 As at 1.99 to 2.09 Å, where Se had 3 As at 2.42 to 2.75 Å, and lies 0.7 Å off the site, and one As atom has moved 1.9 Å towards the defect's site.", "At a charge of −4 the defect can capture a hole from the valence-band top, which frees 0.55 eV. The atoms then move, by 2.4 amu^½ Å in mass-weighted distance, and give 0.12 eV to phonons, so the emission peaks at 0.43 eV. Of that relaxation, 0.03 eV is the correction for the cell's size, mostly for the ions' polarisation beyond it. The motion and its forces are only those within the cell. By the forces that set off that motion, the phonons' mean energy is 24 meV, and so the Huang–Rhys factor is 5.0. That makes the band 0.13 eV wide at half its height in the cold, and 0.19 eV at 300 K. The two states' parabolas cross 0.39 eV up, which is the classical barrier to capture without light. Any error in HSE06's gap passes into these energies. This capture is at the level (−3/−4), 0.55 eV above the valence-band top and 0.51 eV below the conduction-band bottom. That isn't among the levels above, since the state at a charge of −3 misses being stable by 0.06 eV where it comes nearest. In that state, with one unpaired electron, it has 4 As at 1.95 to 2.15 Å, where Se had 3 As at 2.42 to 2.75 Å, and lies 0.7 Å off the site, and one As atom has moved 1.9 Å towards the defect's site. Stiff modes rule the phonons' mean energy, so the Huang–Rhys factor is a lower bound. In our tests of an earlier version of this method in GaN, emission peaks were 0.15 to 0.9 eV too low, or 4 to 26% of its gap.", "No run was made at a positive charge, since the search stops where PBEsol shows no level of the defect's own for more holes, so such a state isn't ruled out.", "The levels on the other sites are only for information, and are from r²SCAN+rVV10's energies in the first supercell, counted from HSE06's valence-band top. On Se3 it costs 0.34 eV more in mid-gap, and has (+2/0) at 0.21 eV; (0/−2) unsettled at 0.46 eV. On Se1 it costs 0.56 eV more in mid-gap, and has (+4/+2) at 0.30 eV; (+2/−2) at 0.43 eV. So a lower state on another site may have been missed.", "The chemical potentials rest on energies at 0 K in r²SCAN+rVV10, by our DFT code, of the elements, the host and any competing phases, each relaxed within its symmetry and searched for lower magnetic states in small cells. Those phases were picked from lists of known and predicted crystals by earlier calculations and learned potentials' estimates, so one may have been missed. Unmeasured cells that seem to be only the host with a little of the guest weren't counted.", "By these energies, which may misrank them, this crystal lies at least 14 meV per atom above another form of its formula. Competing phases that are at least four fifths that formula were raised by as much for that part of their atoms, or that difference would count many times over.", "Only the nearest neighbours are listed, so longer bonds may be left out."], "on HSE06": ["Our DFT code then relaxed the perfect cell and five of the defect's structures in HSE06, on the same lattice but without dispersion forces. The perfect cell's atoms moved by up to 0.04 Å, which gained 0.10 eV, and the defect's structures were given the same moves beforehand. The valence-band top and the gap of 1.02 eV are HSE06's by our DFT code for the crystal's own cell, whose atoms were relaxed likewise, but on a k-mesh and with its symmetry kept. That narrowed the gap by 0.04 eV.", "At each structure's end our DFT code searched for a lower electronic state, with the net spin free. The atoms were held in that search, so it can miss a state that is lower only once they have moved. For the states that count it found none more than 0.03 eV lower.", "With r²SCAN+rVV10, VASP also relaxed the states that are stable or nearly so in a larger supercell, of 100 atoms whose images lie 13.7 Å apart, and corrected them likewise. That changed their energies by +0.23 eV at 0, +0.11 eV at −1, +0.30 eV at −2, +0.32 eV at −3 and +0.39 eV at −4. In that cell they and the perfect crystal were last relaxed with four k-points in place of one, which by itself changed their energies by up to 0.03 eV, except that a state with a trapped or a widely spread carrier kept one, and takes that change from a state without it. HSE06 wasn't run in that cell, and its energies at those charges are given the same changes. Any other charge takes the change of the nearest one that was repeated, or of that one's earlier structure where the larger cell chose another.", "Its levels in HSE06 aren't settled, since not every run finished soundly.", "Counting from the valence-band top, the study from r²SCAN+rVV10's energies, in HSE06's gap of 1.06 eV on r²SCAN's structure, has (0/−2) at 0.27 eV; (−2/−4) at 0.61 eV.", "These further numbers aren't settled. A state at a charge of 0 isn't counted, since in the hybrid even the atoms far from the defect moved a long way. If it is counted, then by HSE06's own states, at 0, −1, −2, −3 and −4, (0/−2) lies 0.47 eV below the conduction-band bottom, and (−2/−4) lies 0.38 eV below the conduction-band bottom."], "on DD-RSH-CAM": ["Our DFT code then relaxed the perfect cell and five of the defect's structures in DD-RSH-CAM, on the same lattice but without dispersion forces. The perfect cell's atoms moved by up to 0.04 Å, which gained 0.06 eV, and the defect's structures were given the same moves beforehand. The valence-band top and the gap of 0.94 eV are DD-RSH-CAM's by our DFT code for the crystal's own cell, whose atoms were relaxed likewise, but on a k-mesh and with its symmetry kept. That narrowed the gap by 0.02 eV. DD-RSH-CAM's share of exact exchange falls from 100% at short range to 6% at long range, which is the inverse of the crystal's electronic permittivity, and is half way between at 0.4 Å.", "At each structure's end our DFT code searched for a lower electronic state, with the net spin free. The atoms were held in that search, so it can miss a state that is lower only once they have moved. For the states that count it found none more than 0.03 eV lower.", "With r²SCAN+rVV10, VASP also relaxed the states that are stable or nearly so in a larger supercell, of 100 atoms whose images lie 13.7 Å apart, and corrected them likewise. That changed their energies by +0.23 eV at 0, +0.11 eV at −1, +0.30 eV at −2, +0.32 eV at −3 and +0.39 eV at −4. In that cell they and the perfect crystal were last relaxed with four k-points in place of one, which by itself changed their energies by up to 0.03 eV, except that a state with a trapped or a widely spread carrier kept one, and takes that change from a state without it. DD-RSH-CAM wasn't run in that cell, and its energies at those charges are given the same changes. Any other charge takes the change of the nearest one that was repeated, or of that one's earlier structure where the larger cell chose another.", "Its levels in DD-RSH-CAM aren't settled, since not every run finished soundly.", "Counting from the valence-band top, the study from r²SCAN+rVV10's energies, in HSE06's gap of 1.1 eV, has (0/−2) at 0.27 eV; (−2/−4) at 0.61 eV. That puts (0/−2) 0.79 eV and (−2/−4) 0.45 eV below HSE06's conduction-band bottom.", "These further numbers aren't settled. A state at a charge of 0 isn't counted, since in the hybrid even the atoms far from the defect moved a long way. If it is counted, then by DD-RSH-CAM's own states, at 0, −1, −2, −3 and −4, (0/−2) lies 0.43 eV above the valence-band top, and (−2/−4) lies 0.35 eV below the conduction-band bottom."]}, "run_times": ["HSE06 single point, with a search for lower states, in our DFT code (50 atoms): 690 s on 8 vCPUs (Intel Xeon).", "HSE06 relaxation, with a search for lower states, in our DFT code, 6 runs (50 atoms): 800 to 4,105 s each on 8 vCPUs (Intel Xeon).", "HSE06 band edges of the host in our DFT code, 2 runs (10 atoms): 39 to 59 s each on 16 vCPUs (AMD EPYC).", "HSE06 relaxation of the host's own cell in our DFT code (10 atoms): 69 s on 8 vCPUs (AMD EPYC).", "DD-RSH-CAM single point, with a search for lower states, in our DFT code (50 atoms): 911 s on 8 vCPUs (Intel Xeon).", "DD-RSH-CAM relaxation, with a search for lower states, in our DFT code, 6 runs (50 atoms): 487 to 4,697 s each on 8 vCPUs (AMD EPYC, Intel Xeon).", "DD-RSH-CAM band edges of the host in our DFT code, 2 runs (10 atoms): 50 to 63 s each on 16 vCPUs (AMD EPYC).", "DD-RSH-CAM relaxation of the host's own cell in our DFT code (10 atoms): 66 s on 8 vCPUs (AMD EPYC).", "r²SCAN+rVV10 single point, with a search for lower states, in our DFT code, 4 runs (50 atoms): 43 to 150 s each on 8 vCPUs (AMD EPYC, Intel Xeon).", "r²SCAN+rVV10 single point of a reference in our DFT code, 2 runs (3 to 4 atoms): 3 to 10 s each on 8 vCPUs (AMD EPYC, Intel Xeon)."]}